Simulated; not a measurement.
{"formula": "YNbPt2Sn2", "space_group": "Pmn2_1", "property": "effective masses", "method": {"name": "r²SCAN without spin–orbit coupling or phonons, as the bare bands' conductivity masses, averaged over each edge's carriers at 300 K", "program": "The DFT code and BoltzTraP2 26.3.1", "known_error": "In our tests against HSE06 with spin–orbit coupling, r²SCAN's mean masses were 8% off for the electrons of 12 semiconductors and 13% off for the holes of nine, which were mostly too light."}, "notes": ["A carrier's mass is the harmonic mean over directions.", "The distance to the next band is the least at one k-point, among the states within 0.1 eV of the edge.", "Spin–orbit coupling on its heavy atoms can change the masses markedly.", "Coordinates of k are in the reciprocal axes of the conventional cell.", "The remaining notes are on the crystal's structure and ground state.", "In an intermetallic compound, boride, carbide or silicide of a transition metal, the gap in r²SCAN can be too wide as well as too narrow."], "caution": "Some of these results are doubtful; see the notes after them.", "values": {"electron_mass_mₑ": 0.8, "electron_masses_by_direction_mₑ": {"along c": 0.54, "along a": 0.71, "along b": 2.0}, "electron_density_of_states_mass_mₑ": 1.3, "effective_density_of_conduction_states_at_300_K_per_cm3": 3.6e+19, "conduction_bottom_at": "zone-boundary point k = (0.5, 0, 0)", "distance_to_the_next_conduction_band_eV": 0.0, "hole_mass_mₑ": 0.93, "hole_masses_by_direction_mₑ": {"along a": 0.47, "along c": 1.1, "along b": 6.1}, "hole_density_of_states_mass_mₑ": 1.3, "effective_density_of_valence_states_at_300_K_per_cm3": 3.7e+19, "valence_top_at": "zone-boundary point k = (0, 0.5, 0)", "distance_to_the_next_valence_band_eV": 0.1}, "structure": {"cell": {"a": 4.521, "b": 9.077, "c": 6.426}, "sites": [["Y", "2a", 0, 0.1232, 0], ["Nb", "2a", 0, 0.6225, 0.0083], ["Pt", "2a", 0, 0.3892, 0.2689], ["Pt", "2a", 0, 0.8545, 0.2358], ["Sn", "2a", 0, 0.1292, 0.4931], ["Sn", "2a", 0, 0.6243, 0.5191]], "relaxed_in": "r²SCAN", "starting_structure": "a calculated one from the Open Quantum Materials Database"}, "ground_state": {"method": "r²SCAN", "program": "dft", "energy_above_hull_meV_per_atom": 0, "magnetic_order": "none"}, "notes_on_the_results": {"notes": ["With spin–orbit coupling the valence top is at Γ, so the holes' masses may differ from these."]}, "run_times": {"this_property": ["r²SCAN single point with band energies, 2 runs (12 atoms, 96 k-points): 25 s (bands at 1 k-point) and 41 s (bands at 48 k-points) on 4 vCPUs (AMD EPYC).", "r²SCAN single point with band energies, 5 runs (12 atoms, 96 k-points): from 18 s (bands at 84 k-points) to 31 s (bands at 320 k-points) on 16 vCPUs (AMD EPYC), summing to 2.1 min.", "BoltzTraP2, band interpolation and Boltzmann transport (12 atoms, 8 bands, 571 irreducible k-points): 18 s on 4 vCPUs (AMD EPYC).", "Together these used 39 vCPU-minutes."]}}